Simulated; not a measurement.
{"material": "amorphous SiO₂/largely crystalline HfO₂ with an oxide layer of 50% Tb and 50% Ti", "family": "dipole layers between amorphous silica and largely crystalline hafnia", "design": {"dopant": "Tb", "codopant": "Ti", "share": 50}, "added_cations_1e14_per_cm2": {"Tb": 3.63, "Ti": 3.63}, "method": "Learned potentials made this structure. NEP89 quenched the two films, and PET-MAD relaxed them, and then, with every mass set to 25 u, melted the middle of the stack at 5000 K, held it at 3200 K for 4.5 ps, cooled it to 1400 K in 9 ps and then to 100 K, and relaxed it. r²SCAN in our DFT code at 500 eV (PAW, Γ point, dipole correction) then relaxed it for up to 12 steps, towards 0.12 eV/Å. Atoms tagged 0 stayed where the potentials put them, and those tagged 2 moved as one body. The undoped stacks' and crystalline oxides' values were calculated beforehand in our DFT code, with the same PAW files. A threshold shift is the vacuum step of a blank, which is the same stack with a layer of HfO₂, less this stack's. The learned potential is poor for open 4f shells, so it melted Y in place of Tb, and only the DFT relaxation tells the two apart. There Tb is trivalent, with its 4f electrons held in the core, so their levels are left out of the gap.", "check_against_measurements": "This method missed its check: for six elements, differences between mean shifts were 0.32 V off, where 0.25 was allowed and predicting no change gives 0.44. That supports a large change's direction, and not its size. The other quantities are unchecked. No measured shift was compared for Tb. Measured with Ti alone, in other stacks: about +0.25 V for 1 nm of its oxide (Maeng et al., Applied Physics Letters 96, 082905, 2010).", "limits": "There is no silicon channel, gate metal or fixed charge, and the layer was put at the interface by hand. The potentials have no explicit long-range electrostatics. PET-MAD's energies favour large dipoles more than r²SCAN's do, so it probably exaggerates differences between layers. The slab's free faces can set its gap. The melt's height is fixed by an assumed volume for each oxide, which the added thickness mostly repeats.", "note": "This is one small glass. Its step scatters from glass to glass by 0.6 to 1.2 V, depending on the layer, so only the mean of many is a prediction. A state's shares are as our DFT code divides it among the atoms, and another division would give other shares.", "caution": "Some of these results are doubtful; see the notes after them.", "zero_of_the_shifts": "The blank only adds HfO₂ to HfO₂, which should shift nothing, yet its vacuum step lies 0.26 ± 0.05 V from that of the stack with no layer, for an unknown cause. So the zero of these shifts is unsure by about that much, and those from the blank were mostly more negative than the measured ones. This layer's mean shift is negative from the blank and positive from the stack with no layer, so the calculation doesn't show which way it moves a threshold.", "threshold_shift_of_all_cells_V": {"mean": -0.234, "standard_error": 0.068, "cells": 128, "mean_from_the_stack_with_no_layer": 0.031}, "r2SCAN": {"vacuum_step_hafnia_less_silica_eV": -1.954, "slab_gap_eV": 2.934, "highest_filled_state_shares": {"O": 0.95, "Si": 0.03, "Hf": 0.0, "Ti": 0.0, "Tb": 0.02}, "lowest_empty_state_shares": {"O": 0.21, "Si": 0.01, "Hf": 0.02, "Ti": 0.75, "Tb": 0.01}, "threshold_shift_V": 0.01, "largest_force_left_eV_per_angstrom": 0.463, "dopants": {"Tb": {"effective_coordination_number": 4.94, "oxygen_bond_angstrom": 2.252, "share_of_its_oxygens_on_Si": 0.5, "share_of_its_oxygens_on_Hf": 0.55}, "Ti": {"effective_coordination_number": 4.07, "oxygen_bond_angstrom": 1.85, "share_of_its_oxygens_on_Si": 0.53, "share_of_its_oxygens_on_Hf": 0.53}}, "Si_O_Si_bridges": 39, "oxygens_on_one_Si": 18, "O_O_bonds": 0}, "structure_from_the_learned_potentials": {"cell_angstrom": [10.5, 10.5, 29.0], "elements": "O O O O O Si Si O Si Si Si Si O O O O O O Si O O O Si O Si Si O Si Si O O O O O O Si O O O O Si O O O O Si Si Si O O O Si Si Si O O O O O O O Si O O O Si O O Si Si O O Hf Hf O Hf Hf O Hf O O O O O Hf O O O O Hf O O Hf Hf Hf Hf Hf O Hf O O Hf Hf O O O O O O O O Hf O O Hf O Hf O O O O O Hf O O Hf O O O O O Hf O O O O Hf O Hf O O O Hf O O O Ti O O Ti Tb O Ti Tb Tb O O O O O O O O Ti O Tb", "tags": "1110001010101101001111000100110001011100111010110101001111011100011100002121211222111211111221211111222121112222222222212111111221222111211212221111111111111111111111", "positions_angstrom": [[9.746, 9.592, 10.281], [1.525, 7.778, 9.982], [9.314, 8.371, 12.879], [3.056, 2.138, 5.287], [9.836, 2.84, 7.58], [6.588, 8.017, 8.537], [7.866, 8.428, 13.586], [6.633, 6.939, 7.333], [2.979, 8.295, 9.455], [5.746, 5.693, 6.845], [5.081, 4.825, 13.099], [9.728, 3.36, 6.026], [10.283, 8.167, 8.146], [7.956, 1.805, 15.24], [7.892, 8.933, 8.382], [1.04, 3.47, 11.958], [4.562, 0.267, 6.454], [6.863, 2.815, 7.52], [6.539, 6.729, 11.466], [9.191, 4.153, 13.144], [4.71, 3.372, 12.377], [6.399, 7.367, 9.988], [1.737, 2.535, 6.121], [1.404, 1.349, 7.197], [3.181, 6.99, 6.7], [0.264, 7.031, 9.217], [0.522, 5.616, 8.529], [4.098, 9.515, 7.321], [0.002, 2.599, 10.96], [9.407, 3.738, 10.563], [2.936, 9.624, 8.473], [5.341, 8.984, 8.21], [10.031, 4.957, 6.151], [5.719, 1.069, 11.998], [1.696, 6.51, 6.299], [8.371, 4.239, 11.718], [3.619, 8.713, 10.932], [3.911, 5.255, 14.139], [3.284, 7.019, 8.335], [5.412, 4.876, 8.206], [0.322, 3.937, 13.393], [0.632, 1.928, 9.622], [5.205, 5.924, 11.898], [1.871, 3.975, 6.889], [10.116, 0.025, 14.704], [6.883, 3.196, 5.925], [3.822, 4.417, 15.56], [8.516, 0.327, 15.07], [3.531, 8.483, 6.198], [3.822, 2.858, 15.191], [0.426, 2.668, 5.165], [3.068, 9.269, 12.423], [5.512, 3.273, 8.32], [0.095, 1.511, 8.152], [9.876, 6.927, 10.552], [7.789, 5.714, 11.476], [0.622, 2.792, 14.451], [8.673, 9.848, 16.438], [6.562, 4.777, 5.796], [3.15, 0.377, 12.801], [9.082, 9.309, 20.105], [9.363, 9.404, 8.714], [9.449, 0.382, 8.055], [4.343, 6.039, 6.12], [8.344, 2.953, 5.318], [5.768, 2.518, 11.385], [5.41, 2.749, 9.825], [6.76, 7.925, 12.54], [0.892, 5.282, 6.991], [4.426, 1.811, 6.078], [4.299, 2.592, 7.501], [5.72, 2.302, 5.23], [7.337, 1.685, 23.405], [0.309, 2.592, 19.724], [2.084, 0.542, 23.824], [0.4, 7.877, 19.648], [3.837, 1.692, 23.404], [3.958, 9.164, 18.013], [8.99, 0.113, 18.515], [2.082, 5.795, 23.832], [0.334, 2.945, 21.826], [9.084, 8.235, 23.774], [5.684, 6.777, 19.788], [0.15, 9.111, 17.973], [3.814, 2.601, 19.763], [5.589, 0.542, 23.828], [2.39, 5.058, 16.293], [5.673, 4.085, 20.092], [9.014, 1.543, 20.009], [7.326, 2.71, 19.689], [7.428, 4.041, 18.019], [0.332, 5.471, 22.018], [3.832, 6.945, 23.402], [3.96, 8.946, 15.732], [9.085, 9.603, 22.296], [5.476, 5.223, 18.344], [7.364, 7.846, 19.758], [5.612, 1.534, 20.053], [9.227, 5.219, 18.369], [9.125, 6.761, 19.773], [9.082, 5.793, 23.835], [0.334, 1.688, 23.405], [5.586, 9.606, 22.299], [5.522, 9.33, 20.165], [5.584, 5.798, 23.832], [2.072, 6.756, 19.952], [7.492, 6.606, 17.777], [2.05, 1.578, 19.927], [7.337, 0.22, 22.007], [5.584, 2.984, 23.779], [9.085, 2.98, 23.788], [2.084, 9.609, 22.296], [2.081, 8.236, 23.768], [0.334, 8.197, 21.815], [7.335, 6.942, 23.404], [0.334, 0.224, 22.01], [9.084, 4.352, 22.313], [7.344, 2.943, 21.826], [5.581, 8.238, 23.774], [3.818, 6.478, 18.185], [3.835, 8.197, 21.816], [0.13, 1.197, 18.113], [2.153, 5.236, 18.54], [2.089, 4.07, 20.22], [7.271, 1.213, 18.172], [5.541, 0.139, 18.558], [0.482, 6.441, 17.957], [7.339, 8.192, 21.818], [3.833, 5.47, 22.019], [2.063, 9.25, 20.054], [3.838, 0.223, 22.012], [5.584, 4.358, 22.31], [2.086, 2.983, 23.78], [3.953, 1.279, 18.178], [9.042, 4.081, 20.113], [7.566, 9.972, 14.049], [0.333, 6.944, 23.402], [7.141, 9.133, 18.204], [3.848, 7.912, 19.655], [9.083, 0.537, 23.826], [5.563, 7.813, 16.174], [7.336, 5.469, 22.018], [2.082, 4.356, 22.308], [3.836, 2.945, 21.822], [1.42, 9.131, 12.385], [3.812, 3.979, 18.336], [10.416, 8.439, 11.498], [4.964, 0.024, 15.678], [0.396, 3.977, 18.282], [0.611, 5.772, 15.748], [2.103, 0.119, 18.283], [10.071, 1.397, 11.923], [0.247, 9.241, 16.06], [7.579, 3.952, 15.538], [1.047, 1.011, 13.361], [9.46, 5.062, 16.208], [3.694, 8.575, 13.756], [7.209, 3.165, 11.642], [0.789, 5.376, 14.001], [6.467, 4.593, 13.884], [0.435, 7.591, 15.489], [5.265, 4.75, 16.357], [7.977, 7.556, 14.954], [7.24, 7.998, 16.58], [1.987, 9.809, 16.052], [4.801, 1.372, 13.929]]}, "structure_after_r2SCAN": {"cell_angstrom": [10.5, 10.5, 29.0], "elements": "O O O O O Si Si O Si Si Si Si O O O O O O Si O O O Si O Si Si O Si Si O O O O O O Si O O O O Si O O O O Si Si Si O O O Si Si Si O O O O O O O Si O O O Si O O Si Si O O Hf Hf O Hf Hf O Hf O O O O O Hf O O O O Hf O O Hf Hf Hf Hf Hf O Hf O O Hf Hf O O O O O O O O Hf O O Hf O Hf O O O O O Hf O O Hf O O O O O Hf O O O O Hf O Hf O O O Hf O O O Ti O O Ti Tb O Ti Tb Tb O O O O O O O O Ti O Tb", "tags": "1110001010101101001111000100110001011100111010110101001111011100011100002121211222111211111221211111222121112222222222212111111221222111211212221111111111111111111111", "positions_angstrom": [[9.714, 9.592, 10.306], [1.459, 7.769, 9.939], [9.238, 8.147, 12.885], [3.056, 2.138, 5.287], [9.836, 2.84, 7.58], [6.588, 8.017, 8.537], [7.738, 8.077, 13.433], [6.633, 6.939, 7.333], [2.926, 8.271, 9.423], [5.746, 5.693, 6.845], [4.862, 4.598, 12.887], [9.728, 3.36, 6.026], [10.264, 8.191, 8.124], [7.473, 1.485, 14.839], [7.892, 8.933, 8.382], [0.911, 3.625, 11.786], [4.562, 0.267, 6.454], [6.863, 2.815, 7.52], [6.39, 6.364, 11.241], [8.996, 4.064, 12.975], [4.66, 3.057, 12.304], [6.317, 7.269, 9.919], [1.737, 2.535, 6.121], [1.404, 1.349, 7.197], [3.181, 6.99, 6.7], [0.201, 7.029, 9.184], [0.522, 5.616, 8.529], [4.098, 9.515, 7.321], [0.106, 2.424, 10.976], [9.272, 3.242, 10.509], [2.936, 9.624, 8.473], [5.341, 8.984, 8.21], [10.031, 4.957, 6.151], [5.553, 0.737, 11.839], [1.696, 6.51, 6.299], [8.212, 3.868, 11.549], [3.577, 8.626, 10.893], [3.595, 4.846, 13.864], [3.284, 7.019, 8.335], [5.412, 4.876, 8.206], [0.15, 4.002, 13.185], [0.707, 1.82, 9.608], [4.984, 5.641, 11.636], [1.871, 3.975, 6.889], [9.879, -0.029, 14.452], [6.883, 3.196, 5.925], [3.441, 3.955, 15.239], [8.262, 0.084, 14.767], [3.531, 8.483, 6.198], [3.263, 2.38, 14.833], [0.426, 2.668, 5.165], [2.986, 9.052, 12.383], [5.512, 3.273, 8.32], [0.095, 1.511, 8.152], [9.77, 6.906, 10.491], [7.517, 5.221, 11.023], [0.456, 3.007, 14.396], [8.477, 9.672, 16.148], [6.562, 4.777, 5.796], [3.142, 0.09, 12.952], [8.746, 8.852, 19.779], [9.352, 9.417, 8.73], [9.449, 0.382, 8.055], [4.343, 6.039, 6.12], [8.344, 2.953, 5.318], [5.707, 2.208, 11.32], [5.488, 2.695, 9.807], [6.722, 7.425, 12.412], [0.892, 5.282, 6.991], [4.426, 1.811, 6.078], [4.299, 2.592, 7.501], [5.72, 2.302, 5.23], [7.01, 1.208, 23.075], [-0.008, 2.176, 19.397], [1.757, 0.064, 23.495], [0.079, 7.439, 19.318], [3.509, 1.215, 23.075], [3.584, 8.693, 17.709], [8.699, -0.309, 18.208], [1.754, 5.318, 23.503], [0.007, 2.468, 21.496], [8.757, 7.758, 23.444], [5.357, 6.308, 19.493], [-0.131, 8.732, 17.666], [3.505, 2.138, 19.438], [5.262, 0.064, 23.498], [2.089, 4.669, 16.011], [5.357, 3.622, 19.75], [8.703, 1.103, 19.7], [7.014, 2.252, 19.348], [7.153, 3.577, 17.672], [0.005, 4.993, 21.688], [3.505, 6.468, 23.073], [3.683, 8.62, 15.538], [8.758, 9.126, 21.966], [5.152, 4.748, 18.007], [7.016, 7.404, 19.433], [5.301, 1.076, 19.691], [8.904, 4.792, 18.062], [8.786, 6.33, 19.424], [8.755, 5.316, 23.506], [0.006, 1.211, 23.076], [5.258, 9.129, 21.97], [5.222, 8.869, 19.801], [5.257, 5.32, 23.502], [1.755, 6.306, 19.653], [7.061, 6.1, 17.484], [1.729, 1.14, 19.648], [7.01, -0.257, 21.678], [5.256, 2.506, 23.45], [8.758, 2.503, 23.458], [1.756, 9.132, 21.966], [1.754, 7.759, 23.438], [0.006, 7.719, 21.486], [7.008, 6.465, 23.075], [0.006, -0.254, 21.68], [8.757, 3.875, 21.983], [7.016, 2.466, 21.497], [5.253, 7.76, 23.444], [3.514, 6.01, 17.889], [3.508, 7.72, 21.486], [-0.176, 0.813, 17.798], [1.837, 4.796, 18.244], [1.746, 3.612, 19.898], [6.97, 0.768, 17.853], [5.23, -0.294, 18.155], [0.189, 6.042, 17.669], [7.012, 7.715, 21.488], [3.506, 4.992, 21.69], [1.731, 8.787, 19.767], [3.51, -0.254, 21.682], [5.257, 3.88, 21.98], [1.759, 2.505, 23.45], [3.622, 0.835, 17.853], [8.726, 3.634, 19.792], [7.328, 9.625, 13.806], [0.005, 6.467, 23.072], [6.84, 8.666, 17.823], [3.536, 7.434, 19.351], [8.756, 0.059, 23.496], [5.113, 7.256, 15.863], [7.009, 4.992, 21.689], [1.754, 3.878, 21.979], [3.509, 2.468, 21.493], [1.361, 8.909, 12.384], [3.47, 3.519, 18.026], [10.347, 8.376, 11.498], [4.892, -0.419, 15.708], [0.071, 3.567, 17.948], [0.343, 5.484, 15.514], [1.767, -0.318, 18.04], [10.523, 1.28, 12.066], [-0.051, 9.012, 15.751], [7.387, 3.687, 15.172], [1.236, 1.07, 13.814], [9.162, 4.804, 15.93], [3.604, 8.186, 13.606], [7.158, 2.706, 11.811], [0.525, 5.492, 13.721], [6.251, 4.601, 13.679], [0.265, 7.35, 15.366], [4.903, 4.147, 16.032], [7.777, 7.242, 14.828], [6.774, 7.487, 16.312], [1.706, 9.659, 15.706], [4.891, 1.037, 13.874]]}, "notes_on_the_results": {"known_limit": "Where our DFT code holds a lanthanide's 4f shell in the core, it uses pslibrary's PAW files with an added f projector. That projector was set by agreement with VASP, so a repeat in VASP isn't wholly independent. "}, "run_times": ["melt and quench of 2 cells with the learned potential PET-MAD, 64 runs (166 atoms): 2,041 to 7,983 s each on 4 vCPUs (AMD EPYC, Intel Xeon).", "r²SCAN relaxation in our DFT code, 128 runs (166 atoms): 125 to 1,268 s each on 16 vCPUs (AMD EPYC, Intel Xeon).", "HSE06 single point in our DFT code, 4 runs (166 atoms): 578 to 921 s each on 16 vCPUs (AMD EPYC, Intel Xeon)."]}